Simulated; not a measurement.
{"formula": "Na3Pd3IrO8", "space_group": "C2/m", "property": "electric field gradients and quadrupole couplings", "method": {"name": "r²SCAN", "program": "dft", "known_error": "These runs use the DFT code's usual PAW data, as the ground state did."}, "notes": ["The gradients are for atoms at rest. Vzz is the tensor's principal value of largest size. A coupling is the size of eQVzz/h, for the isotope's tabulated quadrupole moment Q (Stone, IAEA, INDC(NDS)-0833, 2021). A site's number counts its element's sites in the structure's order.", "Spin–orbit coupling is left out, which can move the gradients at and beside Ir. In our tests it moved some heavy elements' by next to nothing, and Bi's in Bi₂Se₃ by over half.", "The gradients are those of the magnetic state, whose order, uneven filling of the orbitals or slight distortion can give a site a gradient or an asymmetry that the structure's symmetry forbids. Where it makes a site's atoms differ, the largest is given. An NQR line leaves out the hyperfine field of that order, which would split it.", "The gradient at Ir depends on how its open d shell is filled, which spin–orbit coupling, left out here, can change. In our tests on four salts of Fe with nearly degenerate d orbitals, the splittings were mostly 1.6 to 3 times too large.", "The remaining notes are on the crystal's structure and ground state.", "The magnetic orders were compared without spin–orbit coupling, which is strong on Ir, and can change which is lowest.", "r²SCAN can choose the wrong magnetic order, or give one to a crystal that really has none."], "caution": "Some of these results are doubtful; see the notes after them.", "structure": {"cell": {"a": 11.812, "b": 6.023, "c": 6.063, "beta": 117.33}, "sites": [["Na", "2a", 0, 0, 0], ["Na", "4f", 0.25, 0.25, 0.5], ["Pd", "2d", 0, 0.5, 0.5], ["Pd", "4e", 0.25, 0.25, 0], ["Ir", "2c", 0, 0, 0.5], ["O", "4i", 0.1846, 0, 0.7449], ["O", "4i", 0.3065, 0, 0.2527], ["O", "8j", 0.0334, 0.2445, 0.3262]], "relaxed_in": "r²SCAN", "starting_structure": "a calculated one from the Alexandria database"}, "values": {"sites": {"Na1": {"Vzz_1e21_V_per_m2": 2.06, "asymmetry": 0.1, "isotope": "23Na", "quadrupole_coupling_size_MHz": 5.18, "highest_NQR_line_MHz": 2.6}, "Na2": {"Vzz_1e21_V_per_m2": -1.9, "asymmetry": 0.54, "isotope": "23Na", "quadrupole_coupling_size_MHz": 4.78, "highest_NQR_line_MHz": 2.5}, "Pd1": {"Vzz_1e21_V_per_m2": null}, "Pd2": {"Vzz_1e21_V_per_m2": null}, "Ir": {"Vzz_1e21_V_per_m2": 42.5, "asymmetry": 0.28, "Vzz_axis": "towards a neighbouring O", "isotope": "191Ir", "quadrupole_coupling_size_MHz": 838, "highest_NQR_line_MHz": 425}, "O1": {"Vzz_1e21_V_per_m2": -7.19, "asymmetry": 0.85, "isotope": "17O", "quadrupole_coupling_size_MHz": 4.45, "highest_NQR_line_MHz": 1.21}, "O2": {"Vzz_1e21_V_per_m2": -7.2, "asymmetry": 0.88, "isotope": "17O", "quadrupole_coupling_size_MHz": 4.46, "highest_NQR_line_MHz": 1.2}, "O3": {"Vzz_1e21_V_per_m2": 6.62, "asymmetry": 0.95, "isotope": "17O", "quadrupole_coupling_size_MHz": 4.1, "highest_NQR_line_MHz": 1.09}}}, "ground_state": {"method": "r²SCAN", "program": "dft", "energy_above_hull_meV_per_atom": 64, "magnetic_order": "antiferromagnetic"}, "notes_on_the_results": {"notes": ["In 10²¹ V/m², Vzz comes out as +2.41 (asymmetry 0.78) at Pd1 and −14.5 (asymmetry 0.27) at Pd2. That isn't given as a value, since it's what is left of large parts that cancel, on which our codes have disagreed.", "By Löwdin's projections in the DFT code, Ir's d orbitals hold 6.83 electrons, and dxy + dx²−y² − (dxz + dyz)/2 − dz² is +0.34, with z along the axis of Vzz. These counts move charge from anions to cations, so they compare only between sites with like neighbours, and to about 0.03 electron. A positive imbalance makes Vzz more positive, but uneven p orbitals, which aren't counted, often outweigh it.", "The gradient at Ir is less sure than the known error says.", "Where the asymmetry is near 1, Vzz's sign and axis say little.", "The remaining notes are on the crystal's structure and ground state.", "Without a U, the gap in r²SCAN of a compound with moments on an open d shell can be several times too narrow.", "We don't give the band gap with spin–orbit coupling, which is in doubt."]}, "run_times": {"this_property": ["r²SCAN single point with electric field gradients (30 atoms, 224 k-points, spin-polarised): 4.0 min on 16 vCPUs (Intel Xeon).", "r²SCAN single point (30 atoms, 224 k-points, spin-polarised): 1.9 min on 16 vCPUs (Intel Xeon).", "Together these used 95 vCPU-minutes."]}}